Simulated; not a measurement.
{"formula": "C12H30N2O7", "space_group": "R3", "property": "electric field gradients and quadrupole couplings", "method": {"name": "r²SCAN+rVV10", "program": "dft", "known_error": "In our tests on 74 crystals, 83 quadrupole couplings of various elements lay typically 10% from the measured ones, and within 25% four times in five, though small ones can be far off."}, "notes": ["The gradients are for atoms at rest. Vzz is the tensor's principal value of largest size. A coupling is the size of eQVzz/h, for the isotope's tabulated quadrupole moment Q (Stone, IAEA, INDC(NDS)-0833, 2021). A site's number counts its element's sites in the structure's order.", "Our tests had no ²H, and no ¹⁴N in a molecule. Where water or a CH₃, NH₃ or NH₄ group turns, a measured coupling is an average, and can be far smaller.", "The remaining notes are on the crystal's structure and ground state.", "In a crystal of molecules, the gap in r²SCAN+rVV10 was typically 35 to 45% narrower than by G₀W₀ in our tests."], "caution": "Some of these results are doubtful; see the notes after them.", "values": {"sites": {"C1": {"Vzz_1e21_V_per_m2": 2.11, "asymmetry": 0.23}, "C2": {"Vzz_1e21_V_per_m2": 3.82, "asymmetry": 0.09}, "C3": {"Vzz_1e21_V_per_m2": 3.23, "asymmetry": 0.37}, "C4": {"Vzz_1e21_V_per_m2": 3.77, "asymmetry": 0.17}, "H1": {"Vzz_1e21_V_per_m2": 3.11, "asymmetry": 0.19, "isotope": "2H", "quadrupole_coupling_size_MHz": 0.215, "highest_NQR_line_MHz": 0.171}, "H2": {"Vzz_1e21_V_per_m2": 2.63, "asymmetry": 0.05, "isotope": "2H", "quadrupole_coupling_size_MHz": 0.182, "highest_NQR_line_MHz": 0.139}, "H3": {"Vzz_1e21_V_per_m2": 2.74, "asymmetry": 0.08, "isotope": "2H", "quadrupole_coupling_size_MHz": 0.19, "highest_NQR_line_MHz": 0.146}, "H4": {"Vzz_1e21_V_per_m2": 2.71, "asymmetry": 0.1, "isotope": "2H", "quadrupole_coupling_size_MHz": 0.187, "highest_NQR_line_MHz": 0.145}, "H5": {"Vzz_1e21_V_per_m2": 2.71, "asymmetry": 0.06, "isotope": "2H", "quadrupole_coupling_size_MHz": 0.187, "highest_NQR_line_MHz": 0.143}, "H6": {"Vzz_1e21_V_per_m2": 2.67, "asymmetry": 0.08, "isotope": "2H", "quadrupole_coupling_size_MHz": 0.185, "highest_NQR_line_MHz": 0.142}, "H7": {"Vzz_1e21_V_per_m2": 2.51, "asymmetry": 0.05, "isotope": "2H", "quadrupole_coupling_size_MHz": 0.174, "highest_NQR_line_MHz": 0.132}, "H8": {"Vzz_1e21_V_per_m2": 2.86, "asymmetry": 0.16, "isotope": "2H", "quadrupole_coupling_size_MHz": 0.197, "highest_NQR_line_MHz": 0.156}, "H9": {"Vzz_1e21_V_per_m2": 2.64, "asymmetry": 0.07, "isotope": "2H", "quadrupole_coupling_size_MHz": 0.183, "highest_NQR_line_MHz": 0.14}, "H10": {"Vzz_1e21_V_per_m2": 2.6, "asymmetry": 0.06, "isotope": "2H", "quadrupole_coupling_size_MHz": 0.179, "highest_NQR_line_MHz": 0.137}, "O1": {"Vzz_1e21_V_per_m2": 28.3, "asymmetry": 0.0, "isotope": "17O", "quadrupole_coupling_size_MHz": 17.5, "highest_NQR_line_MHz": 5.26}, "O2": {"Vzz_1e21_V_per_m2": 15.2, "asymmetry": 0.97, "isotope": "17O", "quadrupole_coupling_size_MHz": 9.44, "highest_NQR_line_MHz": 2.51}, "O3": {"Vzz_1e21_V_per_m2": -16.3, "asymmetry": 1.0, "isotope": "17O", "quadrupole_coupling_size_MHz": 10.1, "highest_NQR_line_MHz": 2.68}, "N1": {"Vzz_1e21_V_per_m2": -11.6, "asymmetry": 0.0, "Vzz_axis": "along c", "isotope": "14N", "quadrupole_coupling_size_MHz": 5.75, "highest_NQR_line_MHz": 4.32}, "N2": {"Vzz_1e21_V_per_m2": 4.54, "asymmetry": 0.0, "Vzz_axis": "along c (towards a neighbouring O)", "isotope": "14N", "quadrupole_coupling_size_MHz": 2.24, "highest_NQR_line_MHz": 1.68}}}, "structure": {"cell": {"a": 11.722, "c": 9.448}, "sites": [["C", "9b", 0.0027, 0.1207, 0], ["C", "9b", 0.0532, 0.9136, 0.5681], ["C", "9b", 0.1365, 0.7024, 0.2133], ["C", "9b", 0.1752, 0.4318, 0.7634], ["H", "9b", 0.0237, 0.4776, 0.951], ["H", "9b", 0.0289, 0.7247, 0.5471], ["H", "9b", 0.052, 0.1978, 0.512], ["H", "9b", 0.074, 0.9347, 0.6805], ["H", "9b", 0.1046, 0.2017, 1.0009], ["H", "9b", 0.0854, 0.347, 0.7231], ["H", "9b", 0.1469, 0.0342, 0.8907], ["H", "9b", 0.1326, 0.0242, 0.2773], ["H", "9b", 0.1525, 0.747, 0.765], ["H", "9b", 0.1626, 0.749, 0.1087], ["O", "3a", 0, 0, 0.3682], ["O", "9b", 0.148, 0.4542, 0.904], ["O", "9b", 0.1771, 0.7963, 0.3238], ["N", "3a", 0, 0, 0.0454], ["N", "3a", 0, 0, 0.5156]], "relaxed_in": "r²SCAN+rVV10", "starting_structure": "a measured one from the Crystallography Open Database"}, "ground_state": {"method": "r²SCAN+rVV10", "program": "dft", "energy_above_hull_meV_per_atom": 198, "magnetic_order": "none"}, "notes_on_the_results": {"notes": ["By Löwdin's projections, N1's p orbital along the axis of Vzz holds 1.70 electrons, and the two across it 1.13 each on average; N2's p orbital along the axis of Vzz holds 1.02 electrons, and the two across it 1.23 each on average. These counts move charge from anions to cations, so they compare only between sites with like neighbours, and to about 0.03 electron. In our tests such counts followed large changes of a gradient, but not always those of about 10%.", "Where the asymmetry is near 1, Vzz's sign and axis say little.", "The remaining notes are on the crystal's structure and ground state.", "Its volume ends 7% smaller than in the measured structure from which it began. The calculation leaves out thermal and zero-point expansion."]}, "run_times": {"this_property": ["r²SCAN+rVV10 single point with electric field gradients (51 atoms, 100 k-points): 16 s on 16 vCPUs (AMD EPYC).", "r²SCAN+rVV10 single point (51 atoms, 100 k-points): 17 s on 16 vCPUs (AMD EPYC).", "Together these used 8.8 vCPU-minutes."]}}